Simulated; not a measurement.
{"formula": "AgCuAl2Se4", "space_group": "I-42m", "property": "point defect", "of": {"defect": "interstitial Se"}, "method": {"name": "r²SCAN supercell at one k-point, searched from several starting structures in PBEsol, corrected for its size, and set against HSE06's band edges", "program": "VASP 6.6.1, with our DFT code for the band edges and the permittivity, and pydefect 0.10.1 for the correction", "known_error": "This sort of defect wasn't checked systematically, but donors' levels deeper than 0.1 eV were 0.4 eV from measured ones on average, and anion vacancies' 0.6 eV; formation energies were 0.5 eV off for Schottky and Frenkel pairs, nearly all in halides, and a like calculation of neutral oxygen vacancies was 0.8 eV off."}, "notes": ["Charges from +2 to −2 were calculated, in a supercell of 48 atoms whose images lie 10.6 Å apart. There, at one mean-value k-point, away from Γ, VASP relaxed 18 defect structures with PBEsol, and then, with r²SCAN, the best at each charge that the defect held. A relaxation stops, often at its first step in the second functional, once it is predicted to gain under 4 meV more in the first or 8 meV in the second, and that gain is counted. One that runs out of steps may have up to 50 meV left. The size correction (after Kumagai and Oba) uses a static permittivity of 8.3 to 8.9 by axis.", "The remaining notes are on the crystal's structure and ground state.", "r²SCAN puts Cu's and Ag's filled d levels too high, so such a compound's gap is typically 0.6 to 1.1 eV too narrow, and can close."], "caution": "Some of these results are doubtful; see the notes after them.", "values": {"host_band_gap_eV": 1.75, "stable_charges": [1, 0, -1, -2], "transition_levels": [{"charges": "+1/0", "above_valence_band_eV": 0.49, "below_conduction_band_eV": 1.26}, {"charges": "0/-1", "above_valence_band_eV": 1.61, "below_conduction_band_eV": 0.13}, {"charges": "-1/-2", "above_valence_band_eV": 1.73, "below_conduction_band_eV": 0.01}], "formation_energy_with_fermi_level_at_valence_band_top_eV": {"+1": 1.31, "0": 1.8, "-1": 3.41, "-2": 5.14}, "formation_energy_with_fermi_level_in_mid_gap_eV": 1.8, "growth_for_these_energies": {"favours_the_defect": "most", "chemical_potentials_from_elements_at_0_K_eV": {"Se": 0.0}, "in_equilibrium_with": ["the phases into which the crystal would decompose, in its place", "elemental Se"]}, "opposite_growth": {"chemical_potentials_from_elements_at_0_K_eV": {"Se": -0.89}, "in_equilibrium_with": ["the phases into which the crystal would decompose, in its place", "elemental Ag", "solid AgAlSe₂ from the Materials Project", "solid CuAlSe₂ from the Materials Project", "solid CuAl₅Se₈ (structure by analogy)"], "adds_to_formation_energy_eV": 0.89}, "unpaired_electrons": {"+1": 1, "0": 0, "-1": 1, "-2": 0}, "capture_of_a_carrier": {"charge_before": 1, "captures": "electron", "zero_phonon_line_eV": 1.26, "relaxation_energy_eV": 0.15, "mean_phonon_energy_meV": 36, "huang_rhys_factor": null, "classical_barrier_to_nonradiative_capture_eV": 1.98, "emission_peak_if_radiative_eV": 1.1, "emission_width_at_300_K_eV": 0.23}}, "structure": {"cell": {"a": 5.595, "c": 11.775}, "sites": [["Ag", "2a", 0, 0, 0], ["Cu", "2b", 0, 0, 0.5], ["Al", "4d", 0, 0.5, 0.25], ["Se", "8i", 0.2346, 0.2346, 0.368]], "relaxed_in": "r²SCAN", "starting_structure": "a calculated one from the Alexandria database"}, "ground_state": {"method": "r²SCAN", "program": "our DFT code", "energy_above_hull_meV_per_atom": 34, "magnetic_order": "none"}, "notes_on_the_results": {"notes": ["Aligned by the mean electrostatic potential, HSE06's valence-band top lies 0.59 eV below r²SCAN's, and its conduction-band bottom 0.07 eV above r²SCAN's, whose gap is 1.09 eV with the supercell's settings. Unless it is said below, a deep level stays put while those edges move, so its depth changes by that edge's shift.", "At a charge of −2, it has 1 Cu at 2.43 Å, 2 Al at 2.43 Å and 1 Ag at 2.72 Å, and one Ag atom has moved 0.9 Å away from it. At a charge of −1, with one unpaired electron and 50% of the atoms' spin on one Se and one Cu, it has 1 Cu at 2.40 Å, 2 Al at 2.45 Å and 1 Ag at 2.65 Å, and one Ag atom has moved 0.8 Å off its site. At a charge of 0, it has 1 Al at 2.33 Å, 1 Se at 2.35 Å and 1 Cu at 2.46 Å, and one Se atom has moved 1.4 Å away from it. At a charge of +1, with one unpaired electron and 59% of the atoms' spin on one Cu and two Se, it has 1 Se at 2.33 Å, 1 Al at 2.37 Å and 1 Cu at 2.47 Å, and one Se atom has moved 1.3 Å away from it.", "These energies put the crystal 34 meV per atom above its competing phases of other formulas, so it is taken as level with them, which narrows the chemical potentials' range or fixes them.", "At a charge of +1 the defect can capture an electron from the conduction-band bottom, which frees 1.26 eV. The atoms then move, by 3.3 amu^½ Å in mass-weighted distance, and give 0.15 eV to phonons, so the emission peaks at 1.10 eV. Of that relaxation, 0.06 eV is the correction for the cell's size, mostly for the ions' polarisation beyond it. The motion and its forces are only those within the cell. By the forces that set off that motion, the phonons' mean energy is 36 meV, and so the Huang–Rhys factor is 4.3. That makes the band 0.17 eV wide at half its height in the cold, and 0.23 eV at 300 K. The two states' parabolas cross 2.0 eV up, which is the classical barrier to capture without light. Any error in HSE06's gap passes into these energies. Stiff modes rule the phonons' mean energy, and far softer ones the atoms' motion, so that Huang–Rhys factor can't be trusted. In our tests in GaN, this method's emission peaks were 0.15 to 0.9 eV too low.", "That near the conduction-band bottom, and at so high a charge, (−1/−2) may not lie in the gap at all, given the error of the correction for the cell's size.", "With the Fermi level at the valence-band top, the formation energy is 2.54 eV at a charge of +2. By these runs that charge is never stable, and in a larger cell the defect may not keep it.", "The level (+1/0) lies inside r²SCAN's own valence band, and would leave the gap if it moved with that edge to HSE06's. The level (−1/−2) lies inside r²SCAN's own conduction band, and would leave the gap if it moved with that edge to HSE06's. The charge −1 is stable by only 0.06 eV, which is within this method's error, so it may not be stable at all. Each charge's spin was chosen at a k-point that splits degenerate levels, and in PBEsol unless another came close there, so a higher one may be the true one. Only its likeliest places were calculated, so a lower one may have been missed. Only the nearest neighbours are listed, so longer bonds may be left out."]}, "run_times": {"this_property": ["Our DFT code, r²SCAN single point (8 atoms, 75 k-points): 11 s on 4 vCPUs (Intel Xeon Platinum 8488C).", "Our DFT code, HSE06 single point (8 atoms, 75 k-points): 35 s on 16 vCPUs (Intel Xeon).", "Our DFT code, r²SCAN single point with band energies (8 atoms, 147 k-points, bands at 4 k-points): 12 s on 4 vCPUs (Intel Xeon).", "Our DFT code, r²SCAN DFPT Γ-point phonons, permittivity and Born charges with their ground state (8 atoms, 147 k-points, 8×8×8 k-mesh for the density and further k-points of its own for the field's response): 3.2 min on 4 vCPUs (Intel Xeon 6975P-C).", "pydefect, finite-size charge corrections, 23 runs: 2 to 4 s each on 4 vCPUs, summing to 58 s.", "Its runs, timed or not, include those on the perfect crystal, and any on an element, but not those behind its hull of competing phases."]}}